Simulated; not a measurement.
{"film": "amorphous AlN", "guest": "Mo", "method": "Plane-wave PAW DFT in our DFT code, at Γ, in fixed periodic cells with one added atom of the guest. Many starts were proposed by a learned potential, and r²SCAN found every structure here, with a cutoff of 330 eV, coarse grids and a held total spin. Energies are single points at those structures, with a free spin and the program's search for lower electronic states, in r²SCAN, r²SCAN+rVV10 and PBEsol at 570 eV, and in HSE06 and DD-PBE0 at 510 eV. (The cutoffs are smooth, and the program's warnings quote their upper ends, 10% higher.) Another method may prefer another site, spin or path than r²SCAN's. DD-PBE0 is PBE0 with 1/ε∞ of exact exchange, here 0.23. A full shell with a wide gap was tested for a magnetic state only in r²SCAN. There is no spin–orbit coupling, and no thermal or zero-point term. A cell's highest filled and lowest empty Kohn–Sham levels are given where they lie at the guest, shifted for its images, which can put them outside the gap.", "cells": "The film is modelled by 6 periodic cells, with no surface, which were chosen from 12 for a low energy and a wide gap. First the learned potential PET-MAD-S 1.6 quenched them from the melt at a median rate of about 100 K/ps, with springs to keep hot anions from pairing. r²SCAN, in an earlier build of our DFT code, then aged each by keeping whichever of over 100 local disturbances lowered it, and r²SCAN+rVV10 relaxed it to zero stress. This record uses 3 of them.", "check_against_measurements": "We found no measured energy of solution or charge level to check these against. Ten ions' bonds in silica, two silicate glasses and As₂Se₃ were a mean of 3.7% from those in X-ray absorption, and mostly too long, which missed our mark of 3%. The measured ions have compensating charges nearby, which these lack, and six are in a glass of another composition.", "known_errors": "Cells scatter by a median 0.14 eV, and in 10 trials another seed's first search moved the stablest energy by a mean of 0.15 eV (each about 6% of a typical one), and at worst by 0.65 eV. In cells four times as large, 9 energies at charge +1 moved by a mean of 0.02 eV (about 1%), 16 at +2 by 0.10 eV (2%), and 10 at higher charges by 0.25 eV (5%), and at worst by 0.53 eV. About a tenth of charged sites have a potential that is centred away from the guest, and can be further off. VASP's r²SCAN, at the same structures, differed from 21 energies of solution by a mean of 0.04 eV (1.5%). A search twice as hard found a site over 0.1 eV lower for 16 of 81 charges, and ended that much higher for 3. Real films have rarer and deeper sites, and other defects, than a few small cells do, and their density may differ.", "film_alone": {"atoms_in_a_cell": {"Al": 54, "N": 54}, "density_g_per_cm3": 3.11, "r²SCAN_permittivity_at_Γ_as_a_median_of_three_cells": {"static": 9.71, "optical": 4.26}, "gap_at_Γ_eV": {"r²SCAN": 2.81, "r²SCAN+rVV10": 2.77, "PBEsol": 2.27, "HSE06": 3.54, "DD-PBE0": 4.12}}, "definitions": "An energy of solution is that of moving one atom from its own crystal (bcc Mo, relaxed in each semilocal method on a dense mesh), or from the vacuum, to the lowest site found in a cell. Any electrons go to or from the middle of that method's gap. A real contact sets another Fermi level, and each eV higher adds the charge × 1 eV, so a negative energy needn't mean that the metal dissolves. A charge is the whole cell's, and needn't be the guest's oxidation state. Its images are corrected by Kumagai and Oba's scheme. Charges from 0 to +4 were tried. A learned potential relaxed over 100 starts in a cell, in its voids and its bonds, and at each charge r²SCAN relaxed the lowest few and some others. The guest replaces no atom, so a slow reaction with the film could end lower. A charge has values only if r²SCAN leaves no loose electron, hole or spin in the film in at least half of the cells, though the film's own bonds may take up or give a pair of electrons. A level under 0 or over the gap lies in a band. Two of the film's atoms count as bonded up to 0.33 Å over their covalent radii's sum, unless both are Si, Ge, B or P and they share two or more N, O or C neighbours. A bond is listed as broken or made only if their distance also changes by over 0.5 Å, and a metal's contacts with metals, Si or Ge aren't listed.", "stablest_charge_at_mid-gap": {"r²SCAN": "+1", "r²SCAN+rVV10": "+1", "PBEsol": "+1", "HSE06": "+1", "DD-PBE0": "+1"}, "its_mean_energy_of_solution_eV": {"from_its_crystal": {"r²SCAN": 3.15, "r²SCAN+rVV10": 3.03, "PBEsol": 3.01}, "from_the_free_atom": {"r²SCAN": -2.47, "r²SCAN+rVV10": -2.96, "PBEsol": -4.11, "HSE06": -2.57, "DD-PBE0": -2.61}}, "references'_moments_μB": {"the_free_atom": 6.0}, "mean_charge_levels_over_the_valence_edge_eV": {"r²SCAN": {"+3/+2": 0.62, "+2/+1": 0.92, "+1/0": 1.76}, "r²SCAN+rVV10": {"+3/+2": 0.61, "+2/+1": 0.89, "+1/0": 1.77}, "PBEsol": {"+4/+3": 0.21, "+3/+2": 0.45, "+2/+1": 0.84, "+1/0": 1.65}, "HSE06": {"+4/+3": 0.72, "+3/+2": 1.25, "+2/+1": 1.46, "+1/0": 2.33}, "DD-PBE0": {"+4/+3": 1.01, "+3/+2": 1.53, "+2/+1": 1.75, "+1/0": 2.63}}, "methods_agree_on": {"the_stablest_charge": true, "the_sign_from_its_crystal": true, "the_sign_from_the_free_atom": true}, "by_charge": {"0": {"mean_from_its_crystal_eV": {"r²SCAN": 3.5, "r²SCAN+rVV10": 3.41, "PBEsol": 3.52}, "mean_from_the_free_atom_eV": {"r²SCAN": -2.12, "r²SCAN+rVV10": -2.58, "PBEsol": -3.6, "HSE06": -2.01, "DD-PBE0": -2.04}, "r²SCAN_lowest_sites": {"cell 1": {"from_its_crystal_eV": 3.28, "film's_bonds_changed": {"broken": {"Al–N": 5}, "made": {"Al–N": 4}}, "neighbours_Å": "N 2.06, N 2.15, N 2.29, N 2.42, Al 2.46, Al 2.46, Al 2.53", "guest's_Bader_charge_e": -0.09, "cell's_moment_μB": 2.0, "guest's_Hirshfeld_moment_μB": 1.45, "highest_filled_level": {"over_the_film's_valence_edge_eV": 1.12, "share_on_the_guest": 0.55}, "lowest_empty_level": {"over_the_film's_valence_edge_eV": 2.52, "share_on_the_guest": 0.46}, "atoms_within_3.6_Å_of_the_guest_xyz": "N 0.52 1.94 0.43; N -1.60 -1.37 0.42; N 0.87 -0.51 2.05; N 2.36 0.39 -0.39; Al 1.35 0.15 -2.04; Al -1.98 0.32 -1.42; Al 1.88 0.94 1.40; Al -0.51 -1.96 1.77; Al 0.37 2.91 -1.18; Al -0.25 2.89 1.76; Al -3.21 -0.56 0.97; Al -0.27 0.09 3.44; Al -1.91 -2.79 -0.80; N 1.31 1.98 -2.63; N -0.98 1.72 2.99"}, "cell 2": {"from_its_crystal_eV": 3.71, "film's_bonds_changed": {"broken": {"Al–N": 8}, "made": {"Al–N": 6}}, "neighbours_Å": "N 2.08, N 2.19, N 2.31, N 2.46, Al 2.61, N 2.63", "guest's_Bader_charge_e": 1.05, "cell's_moment_μB": 4.0, "guest's_Hirshfeld_moment_μB": 2.76, "highest_filled_level": {"over_the_film's_valence_edge_eV": 1.52, "share_on_the_guest": 0.4}, "atoms_within_3.6_Å_of_the_guest_xyz": "N -1.76 0.49 1.00; N -0.67 0.33 -2.06; N 1.74 0.43 1.46; N -1.27 -2.09 0.18; Al 1.60 2.02 0.38; N 1.38 -1.79 -1.34; Al 0.54 -2.84 -0.05; Al -2.74 -0.93 0.15; N 2.17 1.30 -1.41; Al -0.13 -1.34 -2.58; Al 0.65 1.61 -2.40; Al 1.87 -1.24 2.16; Al -1.50 0.35 2.86; Al 2.95 -0.45 -1.33; Al -0.89 -2.44 2.07; N 0.93 -2.74 1.73; Al -2.62 2.07 0.49; Al -2.33 1.05 -2.41"}, "cell 3": {"from_its_crystal_eV": 3.51, "film's_bonds_changed": {"broken": {"Al–N": 3}, "made": {"Al–N": 2}}, "neighbours_Å": "N 2.09, N 2.10, N 2.26, Al 2.46, Al 2.57, Al 2.85", "guest's_Bader_charge_e": -0.19, "cell's_moment_μB": 2.0, "guest's_Hirshfeld_moment_μB": 1.34, "highest_filled_level": {"over_the_film's_valence_edge_eV": 1.34, "share_on_the_guest": 0.56}, "lowest_empty_level": {"over_the_film's_valence_edge_eV": 2.5, "share_on_the_guest": 0.34}, "atoms_within_3.6_Å_of_the_guest_xyz": "N -0.77 1.90 0.40; N 1.46 -1.40 -0.55; N 0.12 1.09 -1.98; Al -1.54 -1.48 -1.21; Al 1.24 -0.39 -2.22; Al 0.31 -2.80 -0.04; Al -1.97 -1.41 1.50; Al 0.25 2.67 -1.03; Al 0.20 2.47 1.81; Al -2.50 1.55 1.06; N -0.41 -2.62 1.66; Al 2.96 -1.23 0.55; Al -1.55 1.05 -2.71; N 1.93 1.92 2.14; N -2.48 0.19 2.44; N -3.05 -1.72 -0.01; N -2.44 -0.52 -2.47; Al 1.75 0.34 3.06"}}}, "+1": {"mean_from_its_crystal_eV": {"r²SCAN": 3.15, "r²SCAN+rVV10": 3.03, "PBEsol": 3.01}, "mean_from_the_free_atom_eV": {"r²SCAN": -2.47, "r²SCAN+rVV10": -2.96, "PBEsol": -4.11, "HSE06": -2.57, "DD-PBE0": -2.61}, "r²SCAN_lowest_sites": {"cell 1": {"from_its_crystal_eV": 2.82, "charge_correction_in_that_eV": 0.18, "film's_bonds_changed": {"broken": {"Al–N": 11}, "made": {"Al–N": 10}}, "neighbours_Å": "N 2.10, N 2.11, N 2.11, N 2.28, Al 2.50, Al 2.66", "guest's_Bader_charge_e": 0.35, "cell's_moment_μB": 1.0, "guest's_Hirshfeld_moment_μB": 0.77, "highest_filled_level": {"over_the_film's_valence_edge_eV": 0.98, "share_on_the_guest": 0.48}, "lowest_empty_level": {"over_the_film's_valence_edge_eV": 2.07, "share_on_the_guest": 0.6}, "atoms_within_3.6_Å_of_the_guest_xyz": "N -1.86 0.02 0.98; N 1.50 -0.37 1.43; N 1.67 -0.14 -1.29; N -0.93 0.99 -1.83; Al -1.29 -0.85 -1.96; Al -0.23 -2.64 0.22; Al -1.47 1.86 1.41; Al 2.79 -0.62 0.10; N 0.73 2.50 1.32; Al 1.18 -1.72 -2.08; Al 2.18 1.32 1.73; Al 0.75 -1.18 2.86; Al -3.29 -0.85 0.01; Al -2.08 -0.88 2.59; Al -1.56 2.72 -1.53"}, "cell 2": {"from_its_crystal_eV": 3.34, "charge_correction_in_that_eV": 0.16, "film's_bonds_changed": {"broken": {"Al–N": 8}, "made": {"Al–N": 6}}, "neighbours_Å": "N 2.12, N 2.13, N 2.27, N 2.37, N 2.38, N 2.60, Al 2.75", "guest's_Bader_charge_e": 1.48, "cell's_moment_μB": 3.0, "guest's_Hirshfeld_moment_μB": 2.19, "lowest_empty_level": {"over_the_film's_valence_edge_eV": 2.07, "share_on_the_guest": 0.49}, "atoms_within_3.6_Å_of_the_guest_xyz": "N -0.77 0.43 -1.93; N -1.71 0.66 1.10; N -1.26 -1.86 0.33; N 1.63 0.54 1.63; N 1.27 -1.65 -1.17; N 1.92 1.36 -1.11; Al 1.54 2.18 0.66; Al -0.24 -1.23 -2.49; Al 0.51 -2.76 0.13; Al 0.52 1.75 -2.26; Al -2.80 -0.74 0.31; Al 2.86 -0.35 -1.14; Al 1.81 -1.12 2.35; N 0.87 -2.61 1.90; Al -0.95 -2.30 2.24; Al -1.54 0.49 2.99; Al -2.67 2.20 0.64; Al -2.44 1.18 -2.26"}, "cell 3": {"from_its_crystal_eV": 3.28, "charge_correction_in_that_eV": 0.22, "film's_bonds_changed": {"broken": {"Al–N": 3}, "made": {"Al–N": 2}}, "neighbours_Å": "N 2.08, N 2.10, N 2.15, Al 2.51, Al 3.02", "guest's_Bader_charge_e": 0.36, "cell's_moment_μB": 3.0, "guest's_Hirshfeld_moment_μB": 2.12, "highest_filled_level": {"over_the_film's_valence_edge_eV": 0.32, "share_on_the_guest": 0.5}, "lowest_empty_level": {"over_the_film's_valence_edge_eV": 1.82, "share_on_the_guest": 0.55}, "atoms_within_3.6_Å_of_the_guest_xyz": "N -0.80 1.88 0.41; N 1.43 -1.41 -0.62; N 0.11 1.01 -1.89; Al -1.58 -1.50 -1.24; Al 1.27 -0.42 -2.27; Al 0.30 -2.82 -0.09; Al 0.22 2.67 -1.02; N -0.46 -2.53 1.59; Al -2.10 -1.49 1.59; Al 0.17 2.49 1.81; Al -2.54 1.57 1.07; Al 2.94 -1.23 0.51; Al -1.55 1.06 -2.73; N 1.90 1.93 2.12; N -3.03 -1.69 -0.01; N -2.49 0.17 2.42; N -2.44 -0.52 -2.47; Al 1.75 0.35 3.05"}}}, "+2": {"mean_from_its_crystal_eV": {"r²SCAN": 3.64, "r²SCAN+rVV10": 3.52, "PBEsol": 3.3}, "mean_from_the_free_atom_eV": {"r²SCAN": -1.98, "r²SCAN+rVV10": -2.46, "PBEsol": -3.82, "HSE06": -2.26, "DD-PBE0": -2.3}, "r²SCAN_lowest_sites": {"cell 1": {"from_its_crystal_eV": 3.17, "charge_correction_in_that_eV": 0.72, "film's_bonds_changed": {"broken": {"Al–N": 11}, "made": {"Al–N": 10}}, "neighbours_Å": "N 2.03, N 2.10, N 2.10, N 2.16, Al 2.56, Al 2.82", "guest's_Bader_charge_e": 0.81, "cell's_moment_μB": 2.0, "guest's_Hirshfeld_moment_μB": 1.41, "highest_filled_level": {"over_the_film's_valence_edge_eV": -0.08, "share_on_the_guest": 0.54}, "lowest_empty_level": {"over_the_film's_valence_edge_eV": 1.21, "share_on_the_guest": 0.59}, "atoms_within_3.6_Å_of_the_guest_xyz": "N 1.40 -0.43 1.40; N 1.64 -0.24 -1.29; N -1.84 -0.10 1.01; N -0.90 0.88 -1.75; Al -1.33 -0.96 -1.97; Al -1.52 1.77 1.48; Al -0.29 -2.80 0.21; N 0.72 2.42 1.35; Al 2.77 -0.71 0.10; Al 1.19 -1.82 -2.08; Al 2.16 1.24 1.76; Al 0.70 -1.27 2.88; Al -1.59 2.63 -1.49; Al -3.32 -0.94 0.05; Al -2.11 -0.98 2.64; Al -0.17 0.68 -3.49"}, "cell 2": {"from_its_crystal_eV": 3.57, "charge_correction_in_that_eV": 0.7, "film's_bonds_changed": {"broken": {"Al–N": 3}, "made": {"Al–N": 1}}, "neighbours_Å": "N 1.82, N 1.93, N 2.15, Al 2.49, Al 2.55", "guest's_Bader_charge_e": 0.62, "cell's_moment_μB": 0, "highest_filled_level": {"over_the_film's_valence_edge_eV": 0.11, "share_on_the_guest": 0.5}, "lowest_empty_level": {"over_the_film's_valence_edge_eV": 1.52, "share_on_the_guest": 0.55}, "atoms_within_3.6_Å_of_the_guest_xyz": "N -0.70 0.75 -1.51; N -1.06 -0.19 1.60; N 2.09 -0.39 0.31; Al 2.06 1.38 -0.24; Al 1.45 -1.89 -0.89; Al -1.97 1.95 -0.77; Al -0.03 -0.22 -2.98; Al -1.13 1.63 2.28; Al -2.86 -0.69 0.83; N -1.07 2.77 0.76; Al -0.45 -1.70 2.53; N 1.67 -1.00 -2.53; Al 2.41 -0.93 2.17; N -3.34 0.95 0.04; N 0.30 -3.45 -0.80; N 1.33 -2.38 2.29; N -2.79 -2.19 -0.38; Al -1.32 -3.31 0.18"}, "cell 3": {"from_its_crystal_eV": 4.17, "charge_correction_in_that_eV": 0.81, "film's_bonds_changed": {"broken": {"Al–N": 3}, "made": {"Al–N": 2}}, "neighbours_Å": "N 1.98, N 2.04, N 2.30, Al 2.53, N 2.65, Al 2.88", "guest's_Bader_charge_e": 0.72, "cell's_moment_μB": 2.0, "guest's_Hirshfeld_moment_μB": 1.54, "highest_filled_level": {"over_the_film's_valence_edge_eV": -0.25, "share_on_the_guest": 0.54}, "lowest_empty_level": {"over_the_film's_valence_edge_eV": 0.72, "share_on_the_guest": 0.47}, "atoms_within_3.6_Å_of_the_guest_xyz": "N -0.64 1.85 0.23; N 1.42 -1.22 -0.82; N 0.13 1.05 -2.04; Al -1.53 -1.39 -1.45; N -0.38 -2.29 1.28; Al 0.35 -2.76 -0.37; Al 1.32 -0.29 -2.48; Al -2.11 -1.42 1.36; Al 0.32 2.73 -1.23; Al 0.29 2.60 1.61; Al -2.48 1.68 0.84; Al 3.01 -1.12 0.29; N -2.40 0.27 2.18; N 0.26 -0.30 3.35; N -2.99 -1.59 -0.24; Al 0.88 -1.92 2.67; Al 1.86 0.47 2.83; N 2.01 2.04 1.90; Al -1.48 1.15 -2.95; N 2.57 -1.09 2.14"}}}, "+3": {"mean_from_its_crystal_eV": {"r²SCAN": 4.43, "r²SCAN+rVV10": 4.29, "PBEsol": 3.99}, "mean_from_the_free_atom_eV": {"r²SCAN": -1.18, "r²SCAN+rVV10": -1.69, "PBEsol": -3.13, "HSE06": -1.74, "DD-PBE0": -1.77}, "r²SCAN_lowest_sites": {"cell 1": {"from_its_crystal_eV": 4.56, "charge_correction_in_that_eV": 1.61, "film's_bonds_changed": {"broken": {"Al–N": 5}, "made": {"Al–N": 6}}, "neighbours_Å": "N 1.75, N 2.10, N 2.11, N 2.26, Al 2.51", "guest's_Bader_charge_e": 1.08, "cell's_moment_μB": 1.0, "guest's_Hirshfeld_moment_μB": 0.71, "highest_filled_level": {"over_the_film's_valence_edge_eV": -0.8, "share_on_the_guest": 0.36}, "lowest_empty_level": {"over_the_film's_valence_edge_eV": 0.58, "share_on_the_guest": 0.54}, "atoms_within_3.6_Å_of_the_guest_xyz": "N -0.48 1.68 -0.09; N 0.59 -0.92 1.78; N 2.05 0.21 -0.42; N -1.79 -1.39 0.08; Al 1.14 -0.10 -2.24; Al 2.24 -0.14 1.54; Al -2.31 -0.27 -1.51; Al -0.81 -2.24 1.51; Al -0.53 2.64 1.51; Al 0.05 2.82 -1.53; Al -0.55 -0.21 3.24; N -1.20 1.46 2.79; N 1.03 1.71 -2.78"}, "cell 2": {"from_its_crystal_eV": 4.09, "charge_correction_in_that_eV": 1.47, "film's_bonds_changed": {"broken": {"Al–N": 3}, "made": {"Al–N": 2}}, "neighbours_Å": "N 2.09, N 2.16, N 2.21, N 2.32, N 2.48, N 2.64, Al 2.69", "guest's_Bader_charge_e": 1.5, "cell's_moment_μB": 3.0, "guest's_Hirshfeld_moment_μB": 2.22, "highest_filled_level": {"over_the_film's_valence_edge_eV": -0.56, "share_on_the_guest": 0.58}, "lowest_empty_level": {"over_the_film's_valence_edge_eV": 1.21, "share_on_the_guest": 0.51}, "atoms_within_3.6_Å_of_the_guest_xyz": "N -0.74 0.51 -1.89; N -1.65 0.79 1.14; N -1.22 -1.80 0.41; N 1.28 -1.59 -1.10; N 1.69 0.57 1.73; N 1.94 1.43 -1.07; Al 1.63 2.04 0.67; Al -0.21 -1.14 -2.48; Al 0.56 -2.77 0.19; Al -2.78 -0.68 0.39; Al 0.54 1.81 -2.27; Al 2.88 -0.30 -1.06; Al 1.86 -1.10 2.42; Al -0.88 -2.31 2.32; N 0.93 -2.61 1.96; Al -1.50 0.52 3.05; Al -2.42 1.24 -2.27; Al -2.76 2.21 0.61"}, "cell 3": {"from_its_crystal_eV": 4.64, "charge_correction_in_that_eV": 1.58, "film's_bonds_changed": {"broken": {"Al–N": 4}, "made": {"Al–N": 4}}, "neighbours_Å": "N 1.80, N 2.06, N 2.24, N 2.32, Al 2.60", "guest's_Bader_charge_e": 1.19, "cell's_moment_μB": 1.0, "guest's_Hirshfeld_moment_μB": 0.75, "highest_filled_level": {"over_the_film's_valence_edge_eV": -0.35, "share_on_the_guest": 0.52}, "lowest_empty_level": {"over_the_film's_valence_edge_eV": 1.07, "share_on_the_guest": 0.5}, "atoms_within_3.6_Å_of_the_guest_xyz": "N 0.69 -0.16 -1.65; N 0.61 -1.53 1.24; N 0.38 1.98 0.97; N -2.11 0.81 0.52; Al -1.67 -1.98 -0.17; Al -1.06 1.47 2.19; Al 2.50 -1.16 1.32; Al 0.42 1.26 -2.83; Al 2.37 1.79 1.02; Al 1.94 -1.58 -1.94; Al -0.36 -1.63 2.89; N 3.09 -1.36 -0.44; Al 0.68 -3.35 0.36; Al 0.12 3.43 -0.27; N -1.58 -0.12 3.06; N -0.25 2.80 -2.04; Al -3.04 -0.38 1.77; N -2.08 -2.04 -2.06; Al -3.43 0.59 -0.81"}}}, "+4": {"mean_from_its_crystal_eV": {"r²SCAN": 5.69, "r²SCAN+rVV10": 5.53, "PBEsol": 4.91}, "mean_from_the_free_atom_eV": {"r²SCAN+rVV10": -0.46, "PBEsol": -2.2, "HSE06": -0.69, "DD-PBE0": -0.72}, "r²SCAN_lowest_sites": {"cell 1": {"from_its_crystal_eV": 5.75, "charge_correction_in_that_eV": 2.67, "film's_bonds_changed": {"broken": {"Al–N": 5}, "made": {"Al–N": 2}}, "neighbours_Å": "N 1.79, N 2.00, N 2.26, N 2.28, N 2.32, Al 2.62, Al 3.16", "guest's_Bader_charge_e": 1.65, "cell's_moment_μB": 0, "highest_filled_level": {"over_the_film's_valence_edge_eV": -0.38, "share_on_the_guest": 0.56}, "lowest_empty_level": {"over_the_film's_valence_edge_eV": 0.78, "share_on_the_guest": 0.3}, "atoms_within_3.6_Å_of_the_guest_xyz": "N -1.41 -0.08 -1.11; N 1.06 -1.43 -0.90; N 0.38 1.40 1.74; N 1.57 1.33 -0.99; N 0.48 -1.49 1.71; Al 0.59 2.54 0.25; Al 1.51 0.03 2.34; Al 1.90 -0.36 -2.16; Al 2.04 -1.97 0.59; Al -2.42 1.44 -0.83; Al -0.97 -2.58 1.15; N -1.16 2.79 -0.37; Al -0.97 -0.66 -2.84; N 2.87 -0.40 1.10; Al -2.44 0.22 2.00; Al 0.30 -2.94 -1.61; Al 3.18 1.17 0.15; N -2.52 -1.66 1.66"}, "cell 2": {"charge_correction_in_that_eV": 2.26, "film's_bonds_changed": {"broken": {"Al–N": 10}, "made": {"Al–N": 10}}, "neighbours_Å": "N 1.95, N 2.07, N 2.10, N 2.26, N 2.41, N 2.44", "guest's_Bader_charge_e": 1.9, "cell's_moment_μB": 2.0, "guest's_Hirshfeld_moment_μB": 1.49, "highest_filled_level": {"over_the_film's_valence_edge_eV": -1.06, "share_on_the_guest": 0.56}, "lowest_empty_level": {"over_the_film's_valence_edge_eV": 0.13, "share_on_the_guest": 0.58}, "atoms_within_3.6_Å_of_the_guest_xyz": "N -1.09 -1.59 -0.24; N -1.18 1.69 0.21; N 1.78 -0.88 -0.68; N -0.04 0.82 -2.10; N -0.23 -0.54 2.34; N 1.60 1.68 0.76; Al 1.67 0.08 -2.25; Al -1.70 1.59 -1.57; Al 2.74 0.12 0.61; Al -0.99 -2.12 1.58; Al 1.19 0.95 2.46; Al 0.14 2.94 0.30; Al -2.91 -0.98 -0.60; Al -2.68 1.53 1.24; Al -1.06 -0.43 -3.15; Al -0.56 -3.03 -1.37; N -2.68 0.10 -2.13; N 2.52 -0.42 2.45; N -3.46 -0.11 0.94; Al 1.22 -1.64 2.96"}, "cell 3": {"charge_correction_in_that_eV": 2.8, "film's_bonds_changed": {"broken": {"Al–N": 4}, "made": {"Al–N": 4}}, "neighbours_Å": "N 1.79, N 1.89, N 2.16, N 2.29, Al 2.66", "guest's_Bader_charge_e": 1.49, "cell's_moment_μB": 0, "lowest_empty_level": {"over_the_film's_valence_edge_eV": 0.06, "share_on_the_guest": 0.54}, "atoms_within_3.6_Å_of_the_guest_xyz": "N 0.63 -0.10 -1.67; N 0.53 -1.43 1.12; N 0.35 1.96 0.84; N -2.10 0.81 0.39; Al -1.72 -2.01 -0.27; Al -1.09 1.51 2.10; Al 2.52 -1.13 1.22; Al 2.36 1.83 0.92; Al 1.90 -1.54 -2.03; Al 0.38 1.31 -2.90; Al -0.43 -1.59 2.83; N 3.05 -1.32 -0.54; N -1.62 -0.08 2.96; Al 0.08 3.47 -0.37; Al 0.64 -3.43 0.22; Al -3.08 -0.35 1.67; N 2.89 0.49 2.04; N -0.29 2.85 -2.14; N -2.07 -2.00 -2.15"}}}}, "doubts": ["Some of these results are doubtful; see the notes after them."], "notes_on_the_results": {"doubts": ["At charge 0 in cell 2, in PBEsol, much of the spin lies in the film, away from the guest."]}, "run_times": ["the guest's starting places, by geometry alone, 3 runs: 5 to 10 s each on 4 vCPUs (AMD EPYC).", "relaxations with a learned potential, and not DFT, 30 runs (109 atoms): 5 to 15 s each on one shared H100.", "relaxations at each charge, in r²SCAN at the searches' cutoff, in our DFT code, 3 runs (109 atoms): 175 to 274 s each on one H200.", "single points in r²SCAN, then r²SCAN+rVV10, then PBEsol, with the search for lower states, in our DFT code, 18 runs (108 to 109 atoms): 38 to 820 s each on 8 vCPUs (AMD EPYC, AMD EPYC 9755, Intel Xeon, Intel Xeon 6975P-C).", "single points in HSE06, then DD-PBE0, with the search for lower states, in our DFT code, 3 runs (108 atoms): 12 to 17 s each on one H200.", "relaxations at each charge, in r²SCAN at the searches' cutoff, in our DFT code, 2 runs (109 atoms): 3,033 to 4,000 s each on 4 vCPUs (AMD EPYC 9755, Intel Xeon).", "single points in HSE06, then DD-PBE0, with the search for lower states, in our DFT code, 14 runs (109 atoms): 22 to 62 s each on one H100.", "relaxations of the film with the guest taken out, in r²SCAN at the searches' cutoff, in our DFT code, 3 runs (108 atoms): 564 to 786 s each on 4 vCPUs (AMD EPYC 9755, Intel Xeon).", "single points in r²SCAN, with the search for lower states, in our DFT code, 3 runs (108 atoms): 159 to 258 s each on 8 vCPUs (Intel Xeon, Intel Xeon 6975P-C).", "single points in HSE06, then DD-PBE0, with the search for lower states, in our DFT code (109 atoms): 695 s on 16 vCPUs (Intel Xeon).", "the free atom in r²SCAN, in our DFT code (1 atoms): 24 s on 8 vCPUs (AMD EPYC).", "the free atom in r²SCAN+rVV10, in our DFT code (1 atoms): 32 s on 8 vCPUs (AMD EPYC).", "the free atom in PBEsol, in our DFT code (1 atoms): 15 s on 8 vCPUs (AMD EPYC).", "the free atom in HSE06, in our DFT code (1 atoms): 23 s on 8 vCPUs (AMD EPYC).", "the free atom in DD-PBE0, in our DFT code (1 atoms): 25 s on 8 vCPUs (AMD EPYC).", "the guest's own crystal, relaxed in r²SCAN, in our DFT code (1 atoms): 11 s on 8 vCPUs (AMD EPYC).", "the guest's own crystal, relaxed in r²SCAN+rVV10, in our DFT code (1 atoms): 14 s on 8 vCPUs (AMD EPYC).", "the guest's own crystal, relaxed in PBEsol, in our DFT code (1 atoms): 8 s on 8 vCPUs (AMD EPYC)."]}